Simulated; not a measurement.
{"formula": "Mg2MnNbO6", "space_group": "P1", "property": "lattice thermal conductivity", "of": {"temperature_K": 600}, "method": {"name": "the phonons' Boltzmann equation with three-phonon, four-phonon and isotope scattering but none by spins, and wave-like tunnelling between branches, on forces from r²SCAN+U", "program": "The DFT code, phono3py 4.13 and FourPhonon 1.3, with our own scripts for the force constants", "known_error": "In our test of r²SCAN near 300 K on 7 crystals with such strongly damped phonons, it was typically a factor of 1.4 from the measured value, and mostly too low. None of those was a metal or a magnet, or held hydrogen."}, "notes": ["The crystal is taken as perfectly ordered, and any mixing of its elements on one kind of site, as in a solid solution, would usually lower the conductivity, and greatly if their masses differ widely.", "The conductivity is a mean over directions, for the perfect lattice as it is at 0 K, whether or not that survives to this temperature.", "The force constants were fitted to the forces in 142 randomly displaced supercells, with Born charges found by perturbation theory with PBEsol+U, on the crystal as relaxed in that, with a U of 3.9 eV on Mn.", "The forces are those of the antiferromagnetic state that was calculated, at 0 K. Heat that the spins carry is left out, and so is their scattering of phonons. That scattering would lower the lattice's part, above all where the spins are disordered. In our test at 300 K, MnF₂, MnO and MnTe, and NiO and Fe₂O₃ with a U, came out at 0.7 to 1.4 times their measured conductivities, but Cr₂O₃ at 3.4 times.", "The strongest bonds set the cubic forces' share, which says little of a loosely held atom.", "The carriers' medians are weighted by the heat that each mode carries, and that of the free path needn't be the product of the other two. These medians follow whichever modes still carry the heat, so more scattering can raise them.", "Branches are counted from the lowest at each wavevector.", "The phonons' mesh has 891 wavevectors, and a listed mode's share of the heat is that of all its equivalent wavevectors together. The modes nearest Γ also stand for the longer waves that the mesh misses, so their shares, and those of the lowest frequencies, depend on the mesh.", "Tunnelling between branches is in the conductivity, and is left out of the shares of the heat and of the medians.", "An element's sites are numbered in the order in which the structure lists them.", "The heat capacity and the diffusivity too are the vibrations' alone.", "Wavevectors q are in the reciprocal axes of the conventional cell.", "The remaining notes are on the crystal's structure and ground state.", "In our tests on oxides, the gap in r²SCAN with a U missed measured ones by 0.5 eV on average, and was about as often too wide as too narrow.", "r²SCAN+U can choose the wrong magnetic order, or give one to a crystal that really has none."], "caution": "Some of these results are doubtful; see the notes after them.", "values": {"conductivity_W_per_m_K": 3.9, "conductivity_by_axis_W_per_m_K": {"a": 4.3, "b": 4.0, "c": 4.2}, "principal_conductivities_W_per_m_K": [3.0, 4.2, 4.4], "isotopically_pure_conductivity_W_per_m_K": 3.9, "conductivity_in_100_nm_grains_W_per_m_K": 3.2, "conductivity_by_axis_within_one_100_nm_grain_W_per_m_K": {"a": 3.5, "b": 3.3, "c": 3.4}, "frequency_below_which_heat_is_carried_in_100_nm_grains_cm-1": {"50%": 100, "90%": 300}, "percent_of_heat_by_the_lowest_three_branches_in_100_nm_grains": 81, "lattice_thermal_diffusivity_mm2_per_s": 1.1, "isochoric_heat_capacity_MJ_per_m3_K": 3.6, "heat_carriers": {"median_free_path_nm": 17, "median_speed_km_per_s": 4.2, "median_lifetime_ps": 3.2, "percent_of_heat_capacity_that_carries_half_the_heat": 0.53}, "frequency_below_which_heat_is_carried_cm-1": {"50%": 83, "90%": 254}, "percent_of_heat_by_frequency_cm-1": {"0 to 50": 19, "50 to 100": 40, "100 to 150": 25, "150 to 200": 5, "200 to 250": 2, "250 to 300": 2, "300 to 350": 3, "350 to 400": 2, "over 400": 4}, "percent_of_heat_by_branch": {"1": 24, "2": 33, "3": 27, "4": 1, "5": 1, "6": 1, "7 to 30": 11}, "modes_that_carry_the_most_heat": [{"branch": 3, "at": "q = (0, 0, 1/9)", "equivalent_wavevectors": 2, "frequency_cm-1": 62, "speed_km_per_s": 7.8, "lifetime_ps": 11, "percent_of_heat": 3.5}, {"branch": 3, "at": "q = (1/11, 1/9, 0)", "equivalent_wavevectors": 2, "frequency_cm-1": 69, "speed_km_per_s": 8.1, "lifetime_ps": 9.2, "percent_of_heat": 3.2}, {"branch": 2, "at": "q = (1/11, 1/9, 1/9)", "equivalent_wavevectors": 2, "frequency_cm-1": 45, "speed_km_per_s": 4.8, "lifetime_ps": 20, "percent_of_heat": 2.3}, {"branch": 3, "at": "q = (1/11, 0, 0)", "equivalent_wavevectors": 2, "frequency_cm-1": 55, "speed_km_per_s": 7.7, "lifetime_ps": 8.4, "percent_of_heat": 2.3}, {"branch": 3, "at": "q = (0, 1/9, 1/9)", "equivalent_wavevectors": 2, "frequency_cm-1": 72, "speed_km_per_s": 8.0, "lifetime_ps": 6.0, "percent_of_heat": 2.0}, {"branch": 1, "at": "q = (1/11, 0, −1/9)", "equivalent_wavevectors": 2, "frequency_cm-1": 39, "speed_km_per_s": 4.4, "lifetime_ps": 22, "percent_of_heat": 2.0}, {"branch": 1, "at": "q = (0, 1/9, 0)", "equivalent_wavevectors": 2, "frequency_cm-1": 41, "speed_km_per_s": 4.1, "lifetime_ps": 20, "percent_of_heat": 1.6}, {"branch": 2, "at": "q = (1/11, 0, −1/9)", "equivalent_wavevectors": 2, "frequency_cm-1": 43, "speed_km_per_s": 4.5, "lifetime_ps": 17, "percent_of_heat": 1.6}], "heat_capacity_weighted_anharmonic_linewidth_percent_of_frequency": 4.2, "cubic_forces_at_classical_thermal_displacements_percent_of_harmonic": 21, "four_phonon_percent_of_heat_carrying_phonons_scattering": 11, "tunnelling_percent_of_conductivity": 20}, "structure": {"cell": {"a": 5.053, "b": 5.159, "c": 5.419, "alpha": 62.55, "beta": 89.64, "gamma": 61.61}, "sites": [["Mg", "1a", 0, 0, 0], ["Mg", "1a", 0.5013, 0.0086, 0.4863], ["Mn", "1a", 0.7852, 0.4325, 0.3635], ["Nb", "1a", 0.2866, 0.4274, 0.8632], ["O", "1a", 0.0676, 0.5264, 0.1635], ["O", "1a", 0.2127, 0.8783, 0.6967], ["O", "1a", 0.3905, 0.9503, 0.156], ["O", "1a", 0.5785, 0.2543, 0.6592], ["O", "1a", 0.6883, 0.2482, 0.1701], ["O", "1a", 0.9133, 0.5272, 0.6502]], "relaxed_in": "r²SCAN+U (U = 1.7 eV on Mn)", "starting_structure": "a calculated one from the Alexandria database"}, "ground_state": {"method": "r²SCAN+U", "program": "dft", "energy_above_hull_meV_per_atom": 48, "magnetic_order": "antiferromagnetic"}, "notes_on_the_results": {"notes": ["The direction of the lowest principal value lies 19° from the normal to a and c.", "The conductivity would be 10% higher without four-phonon scattering, and unchanged in the relaxation-time approximation.", "Our own correction for the longest sound waves, which phono3py's mesh samples poorly, gives 13% of the conductivity.", "The grains' walls are taken to scatter every phonon. The conductivity in grains includes 0.77 W/(m K) of tunnelling, which was calculated again with the walls' scattering added to the modes' widths. The values by axis within one grain include tunnelling.", "Tunnelling isn't calculated again for the mean values without four-phonon scattering and with one isotope of each element, but is held at 0.77 W/(m K).", "By the fitted force constants, the lowest optical mode at Γ is 175 cm⁻¹, with 42% of its kinetic energy on Mg (24% on Mg1 and 18% on Mg2), 27% on O (16% on O1), 21% on Nb and 11% on Mn; and the lowest mode of the waves that double the cell, at q = (1/2, 1/2, 1/2), is 121 cm⁻¹, with 56% of its kinetic energy on Nb, 23% on O and 21% on Mg (14% on Mg1). A mode can be low because its atoms are heavy, so these shares needn't show which atom is held most loosely.", "At 600 K its phonons are strongly damped. Heat then also shifts their frequencies, which is left out, and can change the value by a third or more.", "A separate calculation of its harmonic spectrum, by frozen waves, found no imaginary mode at its own wavevectors."]}, "run_times": {"this_property": ["Drawing of randomly displaced supercells: 3 s on 4 vCPUs (AMD EPYC).", "r²SCAN+U single point, 146 runs (spin-polarised): from 17 s (60 atoms, 2×2×2 k-mesh) to 1.7 min (100 atoms, 18 k-points) on 16 vCPUs (AMD EPYC), summing to 94 min.", "PBEsol+U single point, 4 runs (20 atoms, spin-polarised): from 12 s (24 k-points, light settings) to 25 s (48 k-points) on 4 vCPUs (AMD EPYC), summing to 76 s.", "PBEsol+U single point (20 atoms, 192 k-points, spin-polarised): 25 s on 16 vCPUs (AMD EPYC).", "PBEsol+U search for the lowest filling of the orbitals, 2 runs (20 atoms, 18 k-points, spin-polarised, light settings): 13 to 24 s each on 4 vCPUs (AMD EPYC).", "PBEsol+U relaxation (20 atoms, 48 k-points, spin-polarised, 7 steps): 31 s on 16 vCPUs (AMD EPYC).", "PBEsol+U single point with band energies, 2 runs (20 atoms, 192 k-points, spin-polarised): 32 s (bands at 7 k-points) and 43 s (bands at 132 k-points) on 16 vCPUs (AMD EPYC).", "PBEsol+U DFPT permittivity and Born charges with their ground state (20 atoms, 108 k-points, further k-points of its own for the field's response, spin-polarised): 51 s on 16 vCPUs (AMD EPYC).", "phono3py and FourPhonon, phonon Boltzmann transport with three-phonon scattering and randomly sampled four-phonon processes, after a fit of force constants to given forces (10 atoms, 891 three-phonon q-points): 18 min on 16 vCPUs (AMD EPYC).", "Together these used 31 vCPU-hours."]}}